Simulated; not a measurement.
{"formula": "La3Al11", "space_group": "Immm", "property": "surface energy and work function", "of": {"face": "(0 1 1)", "termination": "half a plane of Al, with Al at 0.72 Å and La at 1.47 Å beneath it as cut"}, "method": {"name": "r²SCAN on a slab", "program": "dft", "known_error": "In our r²SCAN tests, work functions were 0.2 eV too low on average and up to 0.7 (37 faces of 16 crystals), and five elements' mean surface energies within 21% of measurement; compounds' are untested."}, "notes": ["The surface stress is rough: in our test on one face of a metal, it went from 0.8 to 1.9 N/m with the mesh and the thickness.", "The cut leaves half of one plane on each side, and a face that ends in a whole plane can have very different values.", "The cut breaks 27.2 La–Al (3.24 to 3.69 Å) and 16.3 Al–Al (2.77 to 3.11 Å) bonds per nm², for the two new faces together.", "The slab is bare and stoichiometric. A learned potential (PET-OMat) chose its cut and starting positions, from which r²SCAN relaxed it. A reconstruction may have been missed, and no other thickness was tried."], "values": {"surface_energy_J_per_m2": 1.05, "work_function_eV": 3.87, "tensile_surface_stress_averaged_over_directions_N_per_m": 1.0, "outer_atoms_move_out_from_slab_middle_A": {"Al": -0.41}}, "structure": {"cell": {"a": 4.435, "b": 10.064, "c": 13.168}, "sites": [["La", "2a", 0, 0, 0], ["La", "4i", 0, 0, 0.3166], ["Al", "2d", 0.5, 0, 0.5], ["Al", "4h", 0, 0.2165, 0.5], ["Al", "8l", 0, 0.2742, 0.1358], ["Al", "8l", 0, 0.3663, 0.3337]], "relaxed_in": "r²SCAN", "starting_structure": "a calculated one from the Materials Project", "slab": {"atoms": 56, "thickness_A": 16.0, "surface_cell": {"a": 8.58, "b": 8.87, "gamma": 105.0}}}, "ground_state": {"method": "r²SCAN", "program": "dft", "energy_above_hull_meV_per_atom": 0, "magnetic_order": "none"}, "notes_on_the_results": {"notes": ["Another cut of this face gives 1.11 J/m², as the mean of its two sides."]}, "run_times": {"this_property": ["The learned potential PET-OMat, first guess at the structure, which DFT may not use (14 atoms): 11 s on 4 vCPUs (AMD EPYC).", "The learned potential PET-OMat, screening and relaxations of candidate slabs, 3 runs (at most 112 atoms): from 29 s (1 face) to 3.7 min (14 faces) on 16 vCPUs, summing to 5.1 min.", "r²SCAN relaxation in a fixed cell, 4 runs (cell with vacuum, 5 steps): from 51 s (28 atoms, 45 k-points) to 69 s (56 atoms, 25 k-points) on 16 vCPUs (AMD EPYC), summing to 3.9 min.", "r²SCAN single point, 8 runs: from 17 s (14 atoms, 900 k-points) to 69 s (56 atoms, 49 k-points, cell with vacuum) on 16 vCPUs (AMD EPYC), summing to 6.5 min.", "Together these used 4.2 vCPU-hours.", "These runs were for 4 cuts of its faces together."]}}